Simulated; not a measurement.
{"formula": "GaN", "space_group": "P6_3mc", "property": "the optical frequencies, with the atoms that move in each", "method": {"name": "lattice dynamics at Γ, starting from the crystal as relaxed in LAK", "program": "VASP 6.6.1", "run_in": "LAK", "as_run": ["VASP calculated the vibrations at Γ from displacements in LAK, for the relaxed crystal."], "in_general": "The harmonic frequencies at the zone centre of the primitive cell are calculated in the ground state's own method and magnetic order, for a metal or an insulator. They leave out the longitudinal shift, anharmonicity and the rest of the zone, so they can't show that a crystal is stable. Against 15 or more crystals' measurements, r²SCAN's and HSE06's highest frequency was typically 2 or 3% off, more if soft. Our DFT code gives the force constants, or VASP the forces on displaced atoms, from which our own scripts take them. The scripts impose the crystal's symmetry and the acoustic sum rule, and find the modes."}, "notes": ["VASP calculated the vibrations at Γ from displacements in LAK, for the relaxed crystal."], "structure": {"cell": {"a": 3.22, "c": 5.238}, "sites": [["Ga", "2b", "1/3", "2/3", 0], ["N", "2b", "1/3", "2/3", 0.3775]], "relaxed_in": "LAK", "starting_structure": "a calculated one from the Materials Project"}, "values": {"lowest_optical_vibration_at_Γ_in_cm⁻¹": 146, "highest_vibration_at_Γ_without_the_longitudinal_shift_in_cm⁻¹": 693}, "notes_on_the_results": {"notes": ["Optical vibrations at Γ in cm⁻¹, each with the element that has the largest share of its kinetic energy: 146 (×2, 89% Ga), 334 (100% Ga), 523 (83% N), 548 (×2, 83% N), 557 (×2, 89% N), 693 (100% N). In a polar crystal these are the transverse frequencies.", "Each element's frequency in cm⁻¹, if one of its atoms moved in every primitive cell, all in step, with the other atoms held, as a root mean square over sites and directions: Ga 246 and N 542. That leaves out the forces between an atom and its own copies, the nearest 3.2 Å away, so an atom that moved alone could be far faster. The root mean square of all the frequencies at Γ, with the three acoustic ones as zero, is 421 cm⁻¹."]}, "run_times": {"this_calculation": ["VASP, LAK forces in one displaced cell for Γ phonons, 4 runs (4 atoms, 405 k-points): 48 to 52 s each on 16 vCPUs (AMD EPYC), summing to 3.3 min."]}}